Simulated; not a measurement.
{"formula": "In2SnBi", "space_group": "Pmmn", "property": "Mössbauer parameters", "of": {"nucleus": "119Sn"}, "method": {"name": "r²SCAN+rVV10", "program": "dft", "known_error": "In our tests its isomer shifts missed 27 measured ones by 0.12 mm/s on average, and its splittings were typically a quarter off, and too large for tin(II)."}, "notes": ["The parameters are for atoms at rest. Velocities are for the γ ray of 23.87 keV. The splitting has the sign of eQVzz, for the excited level's tabulated quadrupole moment Q of −132 mb (Stone, IAEA, INDC(NDS)-0833, 2021).", "The isomer shift is against CaSnO₃ or SnO₂, from the density at the nucleus by a straight line that is fitted to the measured shifts of 27 sites. How well it ranks similar crystals hasn't been tested.", "Spin–orbit coupling is left out, which can move the gradients at and beside In, Sn and Bi. In our tests it moved some heavy elements' by next to nothing, and Bi's in Bi₂Se₃ by over half."], "values": {"sites": {"Sn": {"isomer_shift_mm_per_s": 2.56, "quadrupole_splitting_mm_per_s": 0.9, "Vzz_1e21_V_per_m2": -10.7, "asymmetry": 0.34, "Vzz_axis": "along b (towards a neighbouring In)"}}}, "structure": {"origin_choice": 2, "cell": {"a": 5.574, "b": 6.093, "c": 6.571}, "sites": [["In", "2a", 0.25, 0.25, 0.1351], ["In", "2b", 0.25, 0.75, 0.6201], ["Sn", "2a", 0.25, 0.25, 0.6173], ["Bi", "2b", 0.25, 0.75, 0.1149]], "relaxed_in": "r²SCAN+rVV10", "starting_structure": "a calculated one from the Alexandria database"}, "ground_state": {"method": "r²SCAN+rVV10", "program": "dft", "energy_above_hull_meV_per_atom": 33, "magnetic_order": "none"}, "notes_on_the_results": {"notes": ["By Löwdin's projections, Sn's valence shell holds 1.51 s and 2.42 p electrons, of which the p orbital along the axis of Vzz holds 0.88 electrons, and the two across it 0.77 each on average. These counts move charge from anions to cations, so they compare only between sites with like neighbours, and to about 0.03 electron. In our tests an imbalance of under 0.2 electron followed the gradient poorly. In a few test crystals an s electron was worth about +3.6 mm/s of shift, and a p electron −0.4.", "The remaining notes are on the crystal's structure and ground state.", "The crystal's relaxation began in space group P2_1/m with 8 atoms in the primitive cell, and ended within 0.03 Å of the higher symmetry of space group Pmmn."]}, "run_times": {"this_property": ["r²SCAN+rVV10 single point with electric field gradients, 2 runs (8 atoms): 18 s (840 k-points) and 37 s (1,760 k-points) on 16 vCPUs (AMD EPYC).", "r²SCAN+rVV10 single point (8 atoms, 384 k-points): 15 s on 16 vCPUs (AMD EPYC).", "Together these used 19 vCPU-minutes."]}}